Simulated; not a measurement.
{"formula": "Nb4AuC2As", "space_group": "P-6m2", "property": "plasma frequency and Fermi velocity", "method": {"name": "r²SCAN", "program": "The DFT code and BoltzTraP2 26.3.1", "known_error": "In our tests on 28 metals, its plasma frequencies missed the measured ones by 13% in the median and were mostly too high, most of all in the magnets Fe and FeSn, at 1.7 and 2.6 times the measured."}, "notes": ["BoltzTraP2 interpolated the bands from 400 irreducible k-points. The sums over the Fermi surface are at 300 K, without spin–orbit coupling. The plasma frequency is Drude's, unscreened. All electrons are taken to have one mean free path λ, which isn't calculated. Correlations that make electrons heavier are left out."], "values": {"plasma_frequency_eV": 3.26, "rms_fermi_velocity_1e5_m_per_s": 4.45, "resistivity_times_mean_free_path_1e-16_ohm_m2": 21.6, "lowest_plasma_frequency_eV": 2.64, "highest_plasma_frequency_eV": 3.53, "resistivity_times_mean_free_path_along_best_axis_1e-16_ohm_m2": 18.7, "resistivity_times_mean_free_path_along_worst_axis_1e-16_ohm_m2": 31.5}, "structure": {"cell": {"a": 3.276, "c": 12.66}, "sites": [["Nb", "2g", 0, 0, 0.3534], ["Nb", "2h", "1/3", "2/3", 0.1728], ["Au", "1a", 0, 0, 0], ["C", "2i", "2/3", "1/3", 0.259], ["As", "1d", "1/3", "2/3", 0.5]], "relaxed_in": "r²SCAN", "starting_structure": "a calculated one from the Open Quantum Materials Database"}, "ground_state": {"method": "r²SCAN", "program": "dft", "energy_above_hull_meV_per_atom": 16, "magnetic_order": "none"}, "notes_on_the_results": {"notes": ["The plasma frequency is 3.53 eV in the ab plane and 2.64 along c, with a root mean square of 3.26. On their own k-mesh, these sums have 0.30 states per eV and atom at the Fermi level.", "The resistivity times λ is 18.7 × 10⁻¹⁶ Ω m² in the ab plane and 31.5 along c, with a harmonic mean of 21.6."]}, "run_times": {"this_property": ["r²SCAN single point with band energies, 2 runs (8 atoms, 576 k-points): 24 s (bands at 72 k-points) and 27 s (bands at 176 k-points) on 4 vCPUs (AMD EPYC).", "r²SCAN single point with band energies, 3 runs (8 atoms, 576 k-points): from 10 s (bands at 400 k-points) to 18 s (bands at 320 k-points) on 16 vCPUs (AMD EPYC), summing to 44 s.", "BoltzTraP2, band interpolation and Boltzmann transport, 3 runs (8 atoms, 5 bands): from 4 s (72 irreducible k-points) to 5 s (400 irreducible k-points) on 4 vCPUs (AMD EPYC), summing to 14 s.", "Together these used 16 vCPU-minutes."]}}